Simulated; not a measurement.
{"material": "amorphous La₀.₈Be₀.₂O₁.₀₂N₀.₂₅ on monolayer WS₂", "family": "amorphous insulators on monolayer channels", "design": {"channel": "WS2", "host": "La", "guest": "Be", "share": 0.2, "nitrogen": 0.2}, "what": "one periodic stack of amorphous La₀.₈Be₀.₂O₁.₀₂N₀.₂₅ and monolayer WS₂, with two interfaces", "formula": "Be10La39W12H8N13O53S24", "method": "A stack is periodic, with one perfect trigonal prismatic sheet of 12 formula units between the two faces of a film of the insulator. The film was melted and quenched alone by the learned potential PET-MAD, with every mass set to 25 u, and four hydrogens on each face, which extra anions balance (two H₂O in an oxide). Restraints kept it within 21 Å, the anions apart, and each hydrogen on an anion near its face. That potential, with D3's dispersion, laid the sheet on the film and set the stack's height. Then r²SCAN+rVV10 relaxed its atoms for up to about eight steps at Γ, and r²SCAN at one other k-point lined up the sheet and the film's middle by the potentials at their atoms. The insulator's edges are medians over 6 cells of the glass alone, which PET-MAD quenched and r²SCAN relaxed. They are from PBE0 with 1/ε∞ of exact exchange, in one snapshot of PET-MAD's zero-point and 300 K vibrations. The sheet is cut from the 2H crystal, as r²SCAN+rVV10 relaxes that. Its edges are the free sheet's in HSE06, each moved as spin–orbit coupling moves r²SCAN's. The code is our DFT code, but for the crystal, the spin–orbit shifts and the glass's ε∞, which are VASP's.", "check_against_measurements": {"summary": "This method failed its check, against 20 barriers for holes by photoemission on MoS₂ and WS₂ of one or more layers. A change of insulator was 1.31 eV off (root mean square), where 0.5 was allowed and predicting no change gives 1.28. The values were 1.0 eV off, and the worst, one each of TiO₂ and ZnO, 2.5 eV. Three changes of channel on silica were 0.95 eV off, against 0.57. Six conduction edges by internal photoemission were from 0.4 eV too low to 1.4 eV too high. These figures are from before hydrogen was tethered to the anions in the melt. The channel's gap, which the barrier for electrons subtracts, is unchecked, as are the density, the permittivity and the bonds.", "properties": {}}, "caveats": ["The barriers rest on the dipoles of the film's faces, which the potential and the assumed amount of hydrogen set, and the standard errors leave that out. The potential feels no long-range field, and nothing keeps a film unpolarised. So a stack's barriers are for the film's middle, between faces whose own can differ by 2 eV. An insulator that is grown on a sheet may meet it quite differently, and its screening of the sheet's gap isn't included.", "A stack has a gap if r²SCAN gives it over 0.3 eV at its one k-point. The others are averaged in, and the mean is unsound if they are the majority.", "By our own rule, a cell is partly crystallised if its cations' strongest Bragg peak is over half a perfect crystal's. Glassy ones have 0.15 to 0.4 of it, and some lie between.", "The hybrid's gaps of these glasses can miss those of real films by about 2 eV either way. Silica's is 9.9 eV against a measured 8.9 (Afanas'ev and Stesmans, 2000).", "The quick quench leaves defects in some films, such as molecules of water, or silicon with under four anions."], "this_stack": {"electron_barrier_ev": null, "hole_barrier_ev": null, "r2scan_gap_at_one_k_point_ev": 0.068}, "mean_of_all_stacks": {"electron_barrier_ev": null, "hole_barrier_ev": null, "percent_with_a_gap": 6.25}, "partly_crystallised": false, "strongest_bragg_peak_of_the_cations": 0.26, "closest_pair_across_without_hydrogen": {"atoms": "S–O", "angstrom": 2.7}, "hydrogens_on_no_anion": 0, "oxygens_with_two_or_more_hydrogens": 0, "quench_ps": 15.6, "structure_from_learned_potential": {"lattice_angstrom": [[10.97, 0.0, 0.0], [-5.485, 9.5, 0.0], [0.0, 0.0, 25.423]], "sites_fractional": [["W", 0.1371, 0.6426, 0.0654], ["S", 0.8041, 0.3089, 0.0033], ["S", 0.8038, 0.3103, 0.1258], ["W", 0.3042, 0.9764, 0.0657], ["S", 0.9718, 0.6447, 0.0039], ["S", 0.9701, 0.6424, 0.1271], ["W", 0.1392, 0.1443, 0.0655], ["S", 0.8055, 0.8117, 0.0039], ["S", 0.8045, 0.8102, 0.1279], ["W", 0.3024, 0.475, 0.0647], ["S", 0.9708, 0.1428, 0.0047], ["S", 0.9724, 0.1454, 0.1273], ["W", 0.4716, 0.8111, 0.0658], ["S", 0.137, 0.4767, 0.0028], ["S", 0.1377, 0.4766, 0.1266], ["W", 0.4706, 0.3104, 0.0646], ["S", 0.1378, 0.9766, 0.0043], ["S", 0.1387, 0.9782, 0.1275], ["W", 0.6398, 0.6444, 0.0654], ["S", 0.3045, 0.31, 0.0027], ["S", 0.3054, 0.3115, 0.1261], ["W", 0.8047, 0.9765, 0.0664], ["S", 0.4712, 0.6441, 0.0048], ["S", 0.4702, 0.6417, 0.1259], ["W", 0.6379, 0.1433, 0.0655], ["S", 0.3044, 0.8103, 0.0045], ["S", 0.3047, 0.8099, 0.127], ["W", 0.805, 0.4776, 0.0646], ["S", 0.4721, 0.1425, 0.004], ["S", 0.4711, 0.1439, 0.1258], ["W", 0.9713, 0.8102, 0.0659], ["S", 0.638, 0.4777, 0.0029], ["S", 0.6373, 0.4759, 0.1258], ["W", 0.9717, 0.3111, 0.0651], ["S", 0.639, 0.9786, 0.0049], ["S", 0.6379, 0.9769, 0.1277], ["N", 0.4418, 0.9284, 0.5547], ["La", 0.8373, 0.072, 0.8851], ["Be", 0.8497, 0.3702, 0.3635], ["O", 0.2465, 0.2501, 0.692], ["O", 0.2998, 0.1465, 0.7957], ["La", 0.0724, 0.7973, 0.6502], ["O", 0.4926, 0.9335, 0.8007], ["N", 0.9594, 0.4305, 0.5447], ["O", 0.3668, 0.6065, 0.6639], ["O", 0.1914, 0.7374, 0.7279], ["La", 0.4068, 0.7435, 0.391], ["O", 0.9494, 0.5105, 0.8843], ["La", 0.5349, 0.4915, 0.347], ["O", 0.6249, 0.1372, 0.2397], ["O", 0.872, 0.9657, 0.4748], ["La", 0.7128, 0.0851, 0.7531], ["La", 0.8579, 0.7757, 0.5292], ["O", 0.3135, 0.6382, 0.2402], ["O", 0.3418, 0.6559, 0.8735], ["La", 0.1298, 0.4722, 0.8452], ["La", 0.8882, 0.0241, 0.6373], ["La", 0.3496, 0.2859, 0.6009], ["O", 0.3452, 0.4849, 0.3841], ["N", 0.7645, 0.1549, 0.5812], ["La", 0.5619, 0.155, 0.3903], ["La", 0.152, 0.2783, 0.3553], ["O", 0.3423, 0.6414, 0.483], ["La", 0.9537, 0.8542, 0.2679], ["N", 0.0335, 0.9631, 0.7033], ["La", 0.1193, 0.4148, 0.6889], ["La", 0.4375, 0.3925, 0.762], ["Be", 0.2254, 0.0286, 0.8446], ["O", 0.4484, 0.2794, 0.2176], ["La", 0.5357, 0.0788, 0.6245], ["O", 0.3922, 0.957, 0.3436], ["O", 0.9032, 0.4173, 0.2357], ["La", 0.7745, 0.8955, 0.385], ["La", 0.8374, 0.6029, 0.415], ["N", 0.8918, 0.2484, 0.3461], ["La", 0.5896, 0.7438, 0.2457], ["O", 0.0526, 0.9492, 0.8371], ["O", 0.1391, 0.3809, 0.2751], ["La", 0.7631, 0.4356, 0.6675], ["La", 0.1717, 0.8946, 0.3811], ["O", 0.4375, 0.5101, 0.5711], ["Be", 0.065, 0.8199, 0.8225], ["O", 0.2236, 0.8704, 0.8298], ["La", 0.4321, 0.7274, 0.7421], ["Be", 0.2883, 0.4835, 0.2563], ["O", 0.0484, 0.9571, 0.5756], ["O", 0.5424, 0.2735, 0.3176], ["O", 0.8118, 0.9571, 0.2675], ["O", 0.261, 0.4562, 0.7689], ["O", 0.1788, 0.0777, 0.3214], ["O", 0.5635, 0.7494, 0.3304], ["Be", 0.1864, 0.087, 0.6825], ["Be", 0.926, 0.2867, 0.5771], ["O", 0.3317, 0.0834, 0.8934], ["O", 0.9997, 0.4792, 0.7675], ["La", 0.7776, 0.4108, 0.8162], ["Be", 0.0577, 0.6393, 0.7597], ["O", 0.343, 0.0451, 0.4432], ["La", 0.0664, 0.1643, 0.5095], ["N", 0.5138, 0.3307, 0.4312], ["La", 0.3528, 0.6885, 0.5736], ["O", 0.0474, 0.7773, 0.4649], ["Be", 0.3837, 0.2013, 0.4613], ["La", 0.5364, 0.6399, 0.8836], ["La", 0.6958, 0.4111, 0.2484], ["O", 0.4996, 0.9472, 0.6971], ["N", 0.6974, 0.8279, 0.5746], ["O", 0.6491, 0.5324, 0.7156], ["O", 0.0038, 0.527, 0.6475], ["O", 0.157, 0.6591, 0.3802], ["O", 0.9319, 0.8096, 0.3565], ["N", 0.3008, 0.207, 0.5139], ["O", 0.6919, 0.8431, 0.6993], ["O", 0.6609, 0.2715, 0.7385], ["La", 0.8074, 0.7846, 0.7602], ["La", 0.2377, 0.9374, 0.5236], ["O", 0.5504, 0.4065, 0.8489], ["O", 0.7275, 0.5402, 0.5074], ["O", 0.143, 0.7095, 0.5729], ["N", 0.8314, 0.3584, 0.4291], ["La", 0.8763, 0.1986, 0.2563], ["O", 0.4254, 0.4875, 0.2655], ["Be", 0.9145, 0.2699, 0.411], ["O", 0.8311, 0.9892, 0.8014], ["La", 0.3651, 0.0741, 0.269], ["O", 0.6043, 0.9539, 0.4217], ["N", 0.6649, 0.6692, 0.4193], ["O", 0.5662, 0.6504, 0.7961], ["La", 0.4826, 0.5026, 0.4782], ["O", 0.7755, 0.2096, 0.8374], ["O", 0.9352, 0.1895, 0.7102], ["O", 0.8425, 0.4904, 0.3337], ["La", 0.0751, 0.572, 0.2908], ["O", 0.5804, 0.3185, 0.6065], ["N", 0.0801, 0.2455, 0.866], ["O", 0.9621, 0.6908, 0.7876], ["O", 0.8379, 0.6647, 0.6268], ["Be", 0.0274, 0.5535, 0.5863], ["O", 0.0527, 0.2608, 0.5968], ["La", 0.4151, 0.896, 0.883], ["La", 0.6119, 0.6496, 0.636], ["O", 0.7316, 0.6458, 0.2595], ["N", 0.0577, 0.2931, 0.4384], ["La", 0.0769, 0.1356, 0.7764], ["O", 0.2946, 0.049, 0.6557], ["N", 0.1436, 0.8118, 0.2583], ["La", 0.3384, 0.9817, 0.7487], ["La", 0.0916, 0.5183, 0.4646], ["La", 0.6652, 0.9699, 0.5143], ["La", 0.7203, 0.3375, 0.5178], ["O", 0.62, 0.8633, 0.8972], ["H", 0.6111, 0.1044, 0.2037], ["H", 0.4225, 0.3474, 0.2314], ["H", 0.2852, 0.6502, 0.2056], ["H", 0.196, 0.7989, 0.2273], ["H", 0.1538, 0.2337, 0.8866], ["H", 0.4913, 0.3158, 0.8658], ["H", 0.9463, 0.5421, 0.9194], ["H", 0.2998, 0.0968, 0.9268]]}, "structure_after_r2scan": {"lattice_angstrom": [[10.97, 0.0, 0.0], [-5.485, 9.5, 0.0], [0.0, 0.0, 25.423]], "sites_fractional": [["W", 0.1139, 0.6441, 0.0653], ["S", 0.7812, 0.3121, 0.0029], ["S", 0.7815, 0.3135, 0.1263], ["W", 0.2818, 0.98, 0.0654], ["S", 0.9493, 0.6473, 0.0034], ["S", 0.9483, 0.6458, 0.1273], ["W", 0.1171, 0.1473, 0.0652], ["S", 0.7846, 0.8142, 0.0026], ["S", 0.7819, 0.8127, 0.1266], ["W", 0.28, 0.4774, 0.0644], ["S", 0.9494, 0.1468, 0.0041], ["S", 0.9486, 0.1466, 0.1266], ["W", 0.4495, 0.8141, 0.0644], ["S", 0.1144, 0.4788, 0.0027], ["S", 0.1153, 0.4785, 0.1271], ["W", 0.448, 0.3128, 0.0652], ["S", 0.1151, 0.9796, 0.0037], ["S", 0.1154, 0.9801, 0.1276], ["W", 0.6175, 0.6474, 0.064], ["S", 0.2821, 0.3121, 0.0026], ["S", 0.2829, 0.3138, 0.127], ["W", 0.7809, 0.9785, 0.065], ["S", 0.4475, 0.6457, 0.0034], ["S", 0.4491, 0.6455, 0.125], ["W", 0.6156, 0.1462, 0.0656], ["S", 0.28, 0.8125, 0.0039], ["S", 0.2819, 0.8123, 0.1266], ["W", 0.7827, 0.4804, 0.0644], ["S", 0.4504, 0.1467, 0.0043], ["S", 0.4483, 0.1459, 0.1267], ["W", 0.9492, 0.813, 0.0654], ["S", 0.615, 0.479, 0.0025], ["S", 0.6156, 0.4806, 0.1258], ["W", 0.9488, 0.3145, 0.0649], ["S", 0.6159, 0.9827, 0.0035], ["S", 0.6149, 0.9777, 0.1271], ["N", 0.4452, 0.9297, 0.5572], ["La", 0.83, 0.0593, 0.8843], ["Be", 0.8589, 0.3738, 0.3625], ["O", 0.2541, 0.2425, 0.6928], ["O", 0.3027, 0.1397, 0.8016], ["La", 0.083, 0.7942, 0.6502], ["O", 0.5025, 0.9363, 0.8046], ["N", 0.9651, 0.4212, 0.5446], ["O", 0.3717, 0.5943, 0.6669], ["O", 0.2026, 0.7348, 0.7281], ["La", 0.4201, 0.7485, 0.3907], ["O", 0.9532, 0.5101, 0.8864], ["La", 0.5493, 0.5074, 0.3455], ["O", 0.6329, 0.1449, 0.2404], ["O", 0.8851, 0.9726, 0.4754], ["La", 0.7215, 0.0838, 0.7534], ["La", 0.8659, 0.7775, 0.5283], ["O", 0.3245, 0.6488, 0.2392], ["O", 0.3293, 0.6352, 0.8733], ["La", 0.1174, 0.4447, 0.845], ["La", 0.8956, 0.0162, 0.6384], ["La", 0.3529, 0.2815, 0.6013], ["O", 0.359, 0.4937, 0.3824], ["N", 0.7688, 0.1477, 0.5822], ["La", 0.5718, 0.1579, 0.3903], ["La", 0.1624, 0.2861, 0.3566], ["O", 0.3534, 0.6506, 0.4829], ["La", 0.9691, 0.8632, 0.2693], ["N", 0.0424, 0.9574, 0.7055], ["La", 0.1245, 0.4059, 0.689], ["La", 0.4423, 0.3862, 0.7616], ["Be", 0.2188, 0.0105, 0.8459], ["O", 0.4568, 0.2901, 0.2141], ["La", 0.5441, 0.079, 0.6263], ["O", 0.4017, 0.9658, 0.3419], ["O", 0.9124, 0.4223, 0.2307], ["La", 0.7882, 0.9045, 0.3884], ["La", 0.836, 0.5974, 0.415], ["N", 0.8997, 0.2519, 0.346], ["La", 0.6038, 0.7509, 0.2432], ["O", 0.0464, 0.9316, 0.8357], ["O", 0.1502, 0.3894, 0.2737], ["La", 0.7718, 0.4345, 0.6683], ["La", 0.1785, 0.8924, 0.3816], ["O", 0.4352, 0.506, 0.5706], ["Be", 0.066, 0.8098, 0.8179], ["O", 0.223, 0.8605, 0.8279], ["La", 0.437, 0.7254, 0.7418], ["Be", 0.2996, 0.4935, 0.2554], ["O", 0.0559, 0.9547, 0.5775], ["O", 0.5487, 0.2848, 0.3174], ["O", 0.8279, 0.9641, 0.2545], ["O", 0.2516, 0.426, 0.7733], ["O", 0.1816, 0.0802, 0.3203], ["O", 0.5836, 0.76, 0.3283], ["Be", 0.1939, 0.081, 0.6832], ["Be", 0.9289, 0.2812, 0.5797], ["O", 0.3063, 0.0425, 0.8994], ["O", 0.0051, 0.4716, 0.7645], ["La", 0.7856, 0.4132, 0.8137], ["Be", 0.0669, 0.632, 0.758], ["O", 0.3505, 0.0463, 0.4431], ["La", 0.0711, 0.1768, 0.5102], ["N", 0.524, 0.3327, 0.4318], ["La", 0.3582, 0.6866, 0.5755], ["O", 0.0544, 0.7655, 0.4636], ["Be", 0.3896, 0.2017, 0.461], ["La", 0.5289, 0.6242, 0.8827], ["La", 0.7055, 0.4165, 0.2482], ["O", 0.5084, 0.9446, 0.6991], ["N", 0.7028, 0.8212, 0.5742], ["O", 0.6576, 0.5294, 0.7185], ["O", 0.0134, 0.5248, 0.6466], ["O", 0.1707, 0.6637, 0.3771], ["O", 0.9371, 0.809, 0.3576], ["N", 0.3059, 0.2096, 0.5129], ["O", 0.6972, 0.8367, 0.6986], ["O", 0.6584, 0.265, 0.7403], ["La", 0.8092, 0.7755, 0.7594], ["La", 0.2454, 0.9374, 0.5242], ["O", 0.562, 0.4089, 0.8497], ["O", 0.7333, 0.5384, 0.5088], ["O", 0.1466, 0.7011, 0.5692], ["N", 0.8399, 0.3648, 0.4277], ["La", 0.8865, 0.204, 0.2567], ["O", 0.4374, 0.4971, 0.2629], ["Be", 0.9263, 0.2794, 0.4114], ["O", 0.8288, 0.9794, 0.803], ["La", 0.3722, 0.0873, 0.2704], ["O", 0.6137, 0.9606, 0.4217], ["N", 0.6711, 0.6781, 0.4222], ["O", 0.564, 0.6441, 0.797], ["La", 0.4868, 0.5038, 0.4791], ["O", 0.807, 0.2237, 0.837], ["O", 0.9417, 0.1799, 0.7118], ["O", 0.8531, 0.492, 0.3311], ["La", 0.0833, 0.5756, 0.2895], ["O", 0.5874, 0.3219, 0.6081], ["N", 0.0769, 0.2254, 0.8752], ["O", 0.9648, 0.6783, 0.7849], ["O", 0.8458, 0.6644, 0.6307], ["Be", 0.0338, 0.5468, 0.5856], ["O", 0.0577, 0.26, 0.601], ["La", 0.4044, 0.8741, 0.883], ["La", 0.6169, 0.6422, 0.6352], ["O", 0.7457, 0.6532, 0.2561], ["N", 0.0707, 0.3046, 0.4382], ["La", 0.0815, 0.1277, 0.7779], ["O", 0.3016, 0.0439, 0.656], ["N", 0.1566, 0.821, 0.2546], ["La", 0.35, 0.9855, 0.7501], ["La", 0.1, 0.5348, 0.4667], ["La", 0.6645, 0.963, 0.5161], ["La", 0.727, 0.335, 0.5186], ["O", 0.6094, 0.8474, 0.9029], ["H", 0.6172, 0.1082, 0.205], ["H", 0.4356, 0.3615, 0.2284], ["H", 0.29, 0.659, 0.2056], ["H", 0.239, 0.8137, 0.239], ["H", 0.1465, 0.1991, 0.8911], ["H", 0.5024, 0.3168, 0.865], ["H", 0.9819, 0.6003, 0.9023], ["H", 0.308, 0.1076, 0.925]]}, "definitions": "The barrier for holes is the channel's valence edge less the insulator's, and that for electrons is the insulator's conduction edge less the channel's. By our own rule, the glass's valence edge passes over one filled level for every 20 anions, which in oxides usually puts it 0.2 to 0.7 eV under the highest, and with nitrogen can put it further. Its conduction edge passes over up to as many empty levels that are spread over fewer than ten atoms.", "notes_on_the_results": {"why_null": "Most of this design's stacks have no gap, so charge can cross their interfaces and pin the line-up. The mean barriers are left null, as are those of each stack with no gap."}, "run_times": ["r²SCAN and HSE06 on the channel in our DFT code, 2 runs (3 to 12 atoms): 22 to 28 s each on 16 vCPUs (AMD EPYC, Intel Xeon).", "melt, quench and vibrations of the glass with PET-MAD, 6 runs (100 atoms): 1,671 to 2,107 s each on 4 vCPUs (AMD EPYC).", "r²SCAN relaxation of the glass in our DFT code, 6 runs (100 atoms): 109 to 633 s each on 16 vCPUs (AMD EPYC).", "levels of the glass in our DFT code, once with HSE06 and twice with dielectric-dependent PBE0, 6 runs (100 atoms): 277 to 577 s each on 16 vCPUs (AMD EPYC).", "melt and quench of the film with PET-MAD, 16 runs (123 atoms): 926 to 7,064 s each on 4 vCPUs (AMD EPYC, Intel Xeon).", "relaxation of the sheet on the film with PET-MAD and D3, 16 runs (159 atoms): 321 to 2,666 s each on 4 vCPUs (AMD EPYC, Intel Xeon).", "r²SCAN+rVV10 relaxation of the stack in our DFT code, 16 runs (159 atoms): 98 to 328 s each on 16 vCPUs (AMD EPYC, Intel Xeon)."]}